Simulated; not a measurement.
{"formula": "Y3C2", "space_group": "R-3c", "property": "magnetic ground state among collinear orders", "method": {"name": "r²SCAN", "program": "dft", "known_error": "On metals with no moment on V to Ni or in an f shell in our tests, it told rightly whether a magnet has a net moment or is an antiferromagnet in 4 of 7, gave moments to 7 of 18 that have no magnetic order, and made weak magnets' moments several times too large. Its competing phases and elements may have used any of our builds. Put on one zero, their energies agreed within 0.13 meV per atom in nine of ten, but about one magnetic run in fifty ended in another state."}, "notes": ["The moments are spins alone, and a site's is that within a sphere whose radius is about 0.4 of its atom's shortest bond.", "The polarisation is averaged over about 0.1 eV."], "caution": "Some of these results are doubtful; see the notes after them.", "values": {"magnetic_order": "ferromagnetic", "kind_of_order_is_decided_in_this_method": true, "net_moment_μB_per_formula_unit": 0.79, "magnetisation_T": 0.094, "site_moments_μB": {"Y": 0.05, "C": 0.04}, "spin_polarisation_at_fermi_level_percent": 26, "list_of_orders": [{"order": "parallel spins", "energy_meV_per_magnetic_atom": 0}, {"order": "no moments", "energy_meV_per_magnetic_atom": 8.9}]}, "structure": {"cell": {"a": 6.195, "c": 17.762}, "sites": [["Y", "18e", 0.3127, 0, 0.25], ["C", "12c", 0, 0, 0.1561]], "relaxed_in": "r²SCAN", "starting_structure": "a calculated one from the Alexandria database"}, "ground_state": {"method": "r²SCAN", "program": "dft", "energy_above_hull_meV_per_atom": 97}, "notes_on_the_results": {"notes": ["By their coarse meshes of k-points, the list's energies can be several meV off.", "Another structure of this formula, one from Alexandria in space group P-3m1, lies 87 meV per atom below the crystal.", "DFT often gives a metal weak moments that the real one lacks, so this one's may not be real.", "This is the lowest state found from seven collinear starts. The list's distances and energies, per Y, are from rougher runs with fewer k-points, on the structure relaxed from parallel spins. With the two compared states relaxed and with the full k-points, the best other state lies 7.7 meV per Y higher. Most of the moment lies outside the spheres of the atoms that count as magnetic, so these energies aren't couplings between those atoms' spins."]}}